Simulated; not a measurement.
{"formula": "Ag2InF5", "space_group": "Pnma", "property": "band gap", "method": {"name": "HSE06, without phonons or spin–orbit coupling, but for the values that name the coupling", "program": "dft", "known_error": "In our tests on 80 compounds of Cu or Ag, HSE06 missed the measured gap by 0.35 eV on average, and was usually too narrow."}, "notes": ["The change that spin–orbit coupling makes to the gap is from HSE06 made self-consistent with it."], "values": {"band_gap_eV": 2.8, "gap_type": "direct", "valence_top_at": "Γ", "conduction_bottom_at": "Γ", "least_direct_gap_eV": 2.8, "band_gap_with_spin_orbit_eV": 2.7, "least_direct_gap_with_spin_orbit_eV": 2.7}, "structure": {"cell": {"a": 10.078, "b": 6.843, "c": 6.192}, "sites": [["Ag", "8d", 0.1711, 0.006, 0.0437], ["In", "4c", 0.0043, 0.25, 0.5698], ["F", "4c", 0.0152, 0.25, 0.9131], ["F", "4c", 0.1736, 0.25, 0.3782], ["F", "4c", 0.3034, 0.25, 0.8304], ["F", "8d", 0.0764, 0.5403, 0.6564]], "relaxed_in": "r²SCAN", "starting_structure": "a calculated one from the Alexandria database"}, "ground_state": {"method": "r²SCAN", "program": "dft", "energy_above_hull_meV_per_atom": 0, "band_gap_eV": 1.35, "magnetic_order": "none"}, "run_times": {"this_property": ["HSE06 single point with band energies (32 atoms, 54 k-points, bands at 7 k-points): 1.7 min on 32 vCPUs (Intel Xeon).", "HSE06 single point with band energies (32 atoms, 12 k-points, bands at 7 k-points): 49 s on 16 vCPUs (Intel Xeon).", "r²SCAN+SOC single point with band energies (32 atoms, 18 k-points, with a search for the band edges over many further k-points): 45 s on 16 vCPUs (Intel Xeon).", "HSE06+SOC single point (32 atoms, 12 k-points): 1.9 min on 32 vCPUs (Intel Xeon).", "Together these used 2.4 vCPU-hours."]}}